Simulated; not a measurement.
{"formula": "In4Te3", "space_group": "Pnnm", "property": "relaxed structure and ground state", "method": {"name": "vdW-DF3-opt2", "program": "VASP 6.6.1", "in_general": "The crystal is relaxed with density functional theory in VASP, a plane-wave PAW code, using vdW-DF3-opt2, a nonlocal van der Waals functional, with spin. DFT starts from a learned potential's guess (PET-MAD or PET-OMat) where that lies near the starting structure, and from the starting structure too where the guess goes far. A few collinear magnetic orders are tried wherever a moment survives, and the relaxation keeps the starting symmetry unless such an order lowers it. All this is at 0 K, for perfectly ordered crystals, without zero-point energy, spin–orbit coupling or a Hubbard U. VASP gives the energies, forces and stresses, and our own optimiser moves the atoms and the cell, with the stress corrected for the finite cutoff.", "caveats": ["Spin–orbit coupling, which is left out, may narrow or close this gap. In our tests on 257 tellurides, pooled over methods from PBE and r²SCAN to hybrids and G₀W₀, it took 0.2 eV off the gap in the median, and up to 0.6."]}, "structure": {"cell": {"a": 12.858, "b": 15.643, "c": 4.495}, "sites": [["In", "4g", 0.0236, 0.1825, 0], ["In", "4g", 0.1049, 0.4286, 0], ["In", "4g", 0.1475, 0.0345, 0], ["In", "4g", 0.158, 0.7149, 0], ["Te", "4g", 0.3534, 0.4194, 0], ["Te", "4g", 0.3629, 0.0948, 0], ["Te", "4g", 0.3668, 0.7761, 0]], "relaxed_in": "vdW-DF3-opt2", "starting_structure": "a measured one from the Crystallography Open Database", "before_relaxation": {"space_group": "Pnnm", "cell": {"a": 12.756, "b": 15.63, "c": 4.441}, "sites": [["In", "4g", 0.0248, 0.1831, 0], ["In", "4g", 0.1019, 0.4276, 0], ["In", "4g", 0.1459, 0.036, 0], ["In", "4g", 0.1551, 0.7154, 0], ["Te", "4g", 0.3519, 0.4223, 0], ["Te", "4g", 0.3605, 0.0965, 0], ["Te", "4g", 0.3626, 0.7739, 0]]}}, "values": {"volume_Å3_per_atom": 32.29, "density_g_per_cm3": 6.19, "formation_energy_eV_per_atom": -0.267, "band_gap_eV": 0.08, "least_direct_gap_eV": 0.08, "magnetic_order": "none"}, "measured": ["Measured at an unlisted temperature: a = 12.756 Å, b = 15.630 Å and c = 4.441 Å (Hogg and Sutherland, Acta Crystallographica B 29, 2483, 1973; COD 2106339). The relaxed volume is 2.1% larger. In the measured cell, the relaxed fractional coordinates put every atom within 0.07 Å of its measured place."], "notes_on_the_results": {"notes": ["Relaxed In₄Te₃: space group Pnnm, 28 atoms in the primitive cell, 32.29 Å³ per atom, 6.19 g/cm³", "Neighbours: In1 has 2 In at 2.81 and 2.83 Å and 4 Te (2 at 3.03 and 2 at 3.52 Å) [InTe₄, all to one side, with angles of 79, 92, 96 and 169°]. In2 has 5 Te (1 at 3.20, 2 at 3.30 and 2 at 3.46 Å) and 1 In at 3.50 Å [2 more Te at 3.86 Å]. In3 and In4 have 1 In at 2.81 to 2.83 Å and 3 Te at 2.85 to 2.94 Å [InTe₃, with angles of 100, 102, 103 and 107°]. Te1 has 5 In (2 at 2.88, 1 at 3.20 and 2 at 3.52 Å). Te2 has 5 In (1 at 2.92, 2 at 2.94 and 2 at 3.46 Å). Te3 has 5 In (1 at 2.85, 2 at 3.03 and 2 at 3.30 Å).", "DFT ends in this structure both from the starting structure and from a learned potential's guess.", "Formation energy: −0.267 eV per atom, from tetragonal In (space group I4/mmm) and trigonal Te (space group P3_121).", "Magnetism: no moments survive from a start with parallel spins.", "Band gap (vdW-DF3-opt2): 0.08 eV, direct, at a point near k = (0.01, 0.07, 0). Spin–orbit coupling, which is left out, may narrow or close this gap. In our tests on 257 tellurides, pooled over methods from PBE and r²SCAN to hybrids and G₀W₀, it took 0.2 eV off the gap in the median, and up to 0.6. Here k is in the reciprocal axes of the conventional cell."]}, "run_times": {"this_calculation": ["The learned potential PET-MAD, first guess at the structure, which DFT may not use (28 atoms): 17 s on 4 vCPUs (AMD EPYC).", "VASP, vdW-DF3-opt2 single point, 2 runs (28 atoms, 6 k-points, spin-polarised, light settings): 2.3 to 3.7 min each on 32 vCPUs.", "The learned potential PET-OMat, finite-difference Hessian to precondition DFT's relaxation, 3 runs (28 atoms): 11 to 15 s each on 4 vCPUs (AMD EPYC), summing to 39 s.", "VASP, vdW-DF3-opt2 relaxation, 3 runs (28 atoms): from 11 min (6 k-points, 4 steps) to 34 min (24 k-points, 5 steps) on 32 vCPUs (AMD EPYC), summing to 62 min.", "VASP, vdW-DF3-opt2 single point with band energies (28 atoms, 24 k-points, bands at 154 k-points): 40 min on 32 vCPUs (AMD EPYC).", "Together these used 57 vCPU-hours."]}}